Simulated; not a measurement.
{"material": "amorphous SiO₂/largely crystalline HfO₂ with an oxide layer of 75% U and 25% Yb", "family": "dipole layers between amorphous silica and largely crystalline hafnia", "design": {"dopant": "U", "codopant": "Yb", "share": 25}, "added_cations_1e14_per_cm2": {"U": 5.44, "Yb": 1.81}, "method": "Learned potentials made this structure. NEP89 quenched the two films, and PET-MAD relaxed them, and then, with every mass set to 25 u, melted the middle of the stack at 5000 K, held it at 3200 K for 4.5 ps, cooled it to 1400 K in 9 ps and then to 100 K, and relaxed it. r²SCAN in VASP at 420 eV (PAW, Γ point, dipole correction) then relaxed it for up to 12 steps, towards 0.12 eV/Å. Atoms tagged 0 stayed where the potentials put them, and those tagged 2 moved as one body. A threshold shift is the vacuum step of a blank, which is the same stack with a layer of HfO₂, less this stack's. The learned potential is poor for open 4f shells, so it melted Lu in place of Yb, and only the DFT relaxation tells the two apart. There Yb is trivalent, with its 4f electrons held in the core, so their levels are left out of the gap. Our DFT code has no PAW file of Eu, Gd or Yb with 4f in the core, so VASP calculated these cells. The undoped ones are our DFT code's.", "check_against_measurements": "This method missed its check: for six elements, differences between mean shifts were 0.32 V off, where 0.25 was allowed and predicting no change gives 0.44. That supports a large change's direction, and not its size. The other quantities are unchecked. No measured shift was compared for U. No measured shift was compared for Yb.", "limits": "There is no silicon channel, gate metal or fixed charge, and the layer was put at the interface by hand. The potentials have no explicit long-range electrostatics. PET-MAD's energies favour large dipoles more than r²SCAN's do, so it probably exaggerates differences between layers. The slab's free faces can set its gap. The melt's height is fixed by an assumed volume for each oxide, which the added thickness mostly repeats.", "note": "This is one small glass. Its step scatters from glass to glass by 0.6 to 1.2 V, depending on the layer, so only the mean of many is a prediction. A state's shares are of its weight inside VASP's PAW spheres, and another division would give other shares.", "zero_of_the_shifts": "The blank only adds HfO₂ to HfO₂, which should shift nothing, yet its vacuum step lies 0.26 ± 0.05 V from that of the stack with no layer, for an unknown cause. So the zero of these shifts is unsure by about that much, and those from the blank were mostly more negative than the measured ones. This layer's mean shift is negative from the blank and positive from the stack with no layer, so the calculation doesn't show which way it moves a threshold.", "threshold_shift_of_all_cells_V": {"mean": -0.079, "standard_error": 0.065, "cells": 127, "mean_from_the_stack_with_no_layer": 0.186}, "r2SCAN": {"vacuum_step_hafnia_less_silica_eV": -0.535, "slab_gap_eV": 0.854, "highest_filled_state_shares": {"Si": 0.0, "O": 0.94, "Hf": 0.06, "Yb": 0.0, "U": 0.0}, "lowest_empty_state_shares": {"Si": 0.0, "O": 0.01, "Hf": 0.0, "Yb": 0.0, "U": 0.99}, "threshold_shift_V": -1.066, "largest_force_left_eV_per_angstrom": 0.085, "dopants": {"U": {"effective_coordination_number": 4.77, "oxygen_bond_angstrom": 2.016, "share_of_its_oxygens_on_Si": 0.23, "share_of_its_oxygens_on_Hf": 0.38}, "Yb": {"effective_coordination_number": 6.02, "oxygen_bond_angstrom": 2.247, "share_of_its_oxygens_on_Si": 0.31, "share_of_its_oxygens_on_Hf": 0.62}}, "Si_O_Si_bridges": 44, "oxygens_on_one_Si": 8, "O_O_bonds": 0}, "structure_from_the_learned_potentials": {"cell_angstrom": [10.5, 10.5, 30.0], "elements": "Si Si Si Si O Si O O O O O O O O Si O Si O O O O Si Si O Si O Si Si O Si O Si O O Si O O Si Si O Si O O O Si O Si O O O O O O O O Si O O O Si O O O O O O Si O O O Si O O O O Hf Hf Hf O O Hf O Hf O Hf O O Hf O O Hf Hf O O Hf Hf O O Hf Hf O O O O Hf O O Hf O Hf O O Hf O O O O O O O Hf O O O O Hf Hf O O O O O Hf Hf O O O O O O O O Hf Hf O Yb U U O O O U O O O O O O Yb O O O U O O O O U O O U O O", "tags": "10110101010010101001100110010000001010010001110011011111001011010101111012222222211112211112212111111122111221212121221211121121221112221212222211111111111111111111111111111", "positions_angstrom": [[5.28, 9.966, 11.655], [0.029, 0.477, 6.211], [3.886, 1.974, 11.714], [1.414, 1.13, 9.912], [0.359, 4.674, 5.572], [9.358, 2.575, 11.047], [9.82, 3.483, 7.594], [8.596, 1.253, 11.604], [0.684, 6.24, 7.782], [6.853, 9.658, 11.831], [0.181, 1.954, 5.56], [3.672, 9.9, 7.864], [10.193, 7.647, 10.013], [10.15, 7.222, 5.583], [4.424, 3.89, 9.522], [7.643, 7.976, 5.661], [10.3, 6.244, 9.151], [6.54, 6.491, 7.459], [8.519, 3.264, 5.291], [5.018, 10.276, 10.087], [1.42, 8.339, 12.057], [5.299, 6.483, 8.471], [2.772, 0.63, 7.262], [3.458, 2.962, 12.863], [8.312, 10.184, 11.308], [7.267, 3.893, 7.514], [9.726, 9.904, 8.732], [2.083, 5.227, 10.98], [4.418, 3.445, 7.963], [9.18, 8.419, 6.088], [9.658, 9.838, 5.412], [4.358, 3.107, 6.392], [4.987, 6.878, 5.38], [2.139, 1.494, 8.49], [1.187, 2.71, 16.075], [1.559, 10.446, 6.42], [4.286, 8.704, 12.12], [0.732, 6.16, 6.152], [6.57, 6.749, 5.871], [5.22, 7.962, 9.09], [3.713, 6.039, 6.043], [9.44, 8.628, 7.707], [3.912, 6.239, 7.647], [4.828, 2.686, 10.539], [4.206, 9.214, 9.188], [5.015, 4.216, 16.76], [8.556, 4.02, 8.468], [9.779, 0.637, 7.656], [2.614, 1.147, 11.021], [9.873, 6.684, 12.452], [2.232, 6.563, 5.65], [0.309, 2.205, 10.409], [5.352, 5.258, 9.556], [9.447, 9.258, 11.988], [8.442, 3.208, 9.854], [10.37, 7.989, 11.631], [7.074, 5.351, 5.22], [8.817, 5.601, 8.791], [0.252, 8.574, 16.54], [9.993, 3.36, 5.983], [0.667, 5.352, 10.198], [2.921, 4.209, 10.063], [3.708, 4.437, 5.695], [0.574, 10.222, 9.645], [3.584, 1.677, 6.303], [1.656, 4.925, 12.524], [7.146, 3.866, 5.889], [3.067, 6.513, 11.176], [2.866, 8.763, 9.956], [8.428, 9.992, 9.693], [2.893, 8.096, 11.422], [5.812, 2.971, 5.659], [9.26, 6.322, 17.554], [0.63, 6.574, 24.727], [7.634, 6.574, 24.72], [4.134, 10.455, 23.249], [5.883, 2.62, 24.35], [7.633, 10.457, 23.251], [5.883, 4.09, 22.957], [9.385, 6.619, 22.764], [9.382, 2.62, 24.356], [4.052, 7.364, 19.661], [4.0, 2.45, 18.134], [7.748, 0.054, 20.908], [9.557, 1.683, 20.666], [5.884, 6.618, 22.764], [9.384, 4.091, 22.965], [5.884, 1.164, 20.531], [5.032, 1.344, 16.474], [5.349, 0.017, 18.912], [4.02, 9.11, 18.523], [7.634, 5.205, 23.246], [7.629, 3.768, 24.777], [8.161, 8.88, 17.672], [0.633, 5.207, 23.252], [4.07, 5.847, 17.922], [7.682, 4.068, 17.438], [2.025, 6.803, 18.145], [1.922, 7.513, 16.157], [2.362, 0.786, 20.607], [4.113, 5.167, 21.195], [3.795, 2.364, 20.362], [2.38, 1.371, 22.767], [2.382, 9.343, 22.966], [7.29, 3.992, 19.552], [4.699, 7.681, 17.17], [5.809, 5.436, 18.969], [0.631, 10.458, 23.252], [5.885, 1.368, 22.766], [5.762, 6.571, 20.654], [2.379, 6.622, 22.768], [8.398, 8.413, 14.786], [4.133, 5.206, 23.248], [7.527, 2.498, 20.904], [4.135, 6.572, 24.722], [3.203, 5.852, 16.011], [9.382, 9.342, 22.96], [4.134, 3.765, 24.775], [1.141, 5.518, 20.826], [5.884, 9.34, 22.96], [8.483, 9.08, 19.577], [5.091, 5.646, 14.184], [6.966, 8.009, 20.152], [0.632, 1.325, 24.727], [2.72, 9.279, 16.968], [2.497, 4.023, 20.632], [2.383, 2.619, 24.352], [2.244, 9.304, 19.648], [7.632, 9.016, 24.777], [0.63, 9.017, 24.778], [9.19, 3.163, 19.232], [3.048, 4.208, 18.684], [1.498, 7.333, 19.986], [2.382, 7.87, 24.354], [4.134, 9.014, 24.776], [0.633, 3.768, 24.78], [0.497, 0.164, 21.191], [7.633, 1.325, 24.726], [7.368, 5.297, 21.065], [4.132, 1.323, 24.721], [2.383, 4.092, 22.963], [9.382, 1.371, 22.77], [5.883, 7.868, 24.35], [9.382, 7.869, 24.35], [2.77, 2.762, 16.362], [0.953, 10.178, 17.785], [6.766, 4.444, 15.597], [4.994, 7.488, 14.945], [8.034, 2.681, 15.404], [3.125, 8.001, 14.552], [7.601, 0.469, 14.094], [8.861, 7.461, 16.228], [1.088, 3.455, 14.634], [5.534, 9.353, 15.108], [2.56, 1.069, 18.54], [10.255, 8.145, 19.732], [0.477, 1.251, 16.319], [1.038, 2.563, 20.617], [3.569, 3.998, 14.659], [5.68, 3.055, 14.548], [9.549, 3.636, 12.275], [0.529, 6.363, 14.991], [9.055, 2.297, 17.277], [8.59, 5.228, 14.71], [4.183, 0.015, 21.203], [7.661, 1.035, 17.214], [4.846, 0.81, 12.449], [10.378, 5.021, 13.624], [0.122, 3.567, 17.021], [9.693, 0.588, 18.908], [6.363, 0.964, 15.241], [5.87, 2.613, 19.007], [6.679, 6.519, 15.968]]}, "structure_after_r2SCAN": {"cell_angstrom": [10.5, 10.5, 30.0], "elements": "Si Si Si Si O Si O O O O O O O O Si O Si O O O O Si Si O Si O Si Si O Si O Si O O Si O O Si Si O Si O O O Si O Si O O O O O O O O Si O O O Si O O O O O O Si O O O Si O O O O Hf Hf Hf O O Hf O Hf O Hf O O Hf O O Hf Hf O O Hf Hf O O Hf Hf O O O O Hf O O Hf O Hf O O Hf O O O O O O O Hf O O O O Hf Hf O O O O O Hf Hf O O O O O O O O Hf Hf O Yb U U O O O U O O O O O O Yb O O O U O O O O U O O U O O", "tags": "10110101010010101001100110010000001010010001110011011111001011010101111012222222211112211112212111111122111221212121221211121121221112221212222211111111111111111111111111111", "positions_angstrom": [[5.239, 9.901, 11.65], [0.029, 0.477, 6.211], [3.856, 1.908, 11.672], [1.4, 1.104, 9.897], [0.359, 4.674, 5.572], [9.304, 2.504, 11.003], [9.82, 3.483, 7.594], [8.55, 1.202, 11.598], [0.684, 6.24, 7.782], [6.809, 9.585, 11.776], [0.181, 1.954, 5.56], [3.672, 9.9, 7.864], [10.19, 7.632, 9.998], [10.15, 7.222, 5.583], [4.412, 3.879, 9.524], [7.643, 7.976, 5.661], [10.302, 6.229, 9.146], [6.54, 6.491, 7.459], [8.519, 3.264, 5.291], [4.955, 10.255, 10.1], [1.377, 8.336, 12.027], [5.299, 6.483, 8.471], [2.772, 0.63, 7.262], [3.334, 2.891, 12.779], [8.269, 10.132, 11.299], [7.267, 3.893, 7.514], [9.726, 9.904, 8.732], [2.039, 5.165, 11.001], [4.418, 3.445, 7.963], [9.18, 8.419, 6.088], [9.658, 9.838, 5.412], [4.358, 3.107, 6.392], [4.987, 6.878, 5.38], [2.139, 1.494, 8.49], [0.9, 2.518, 15.987], [1.559, 10.446, 6.42], [4.239, 8.65, 12.12], [0.732, 6.16, 6.152], [6.57, 6.749, 5.871], [5.227, 7.963, 9.084], [3.713, 6.039, 6.043], [9.44, 8.628, 7.707], [3.912, 6.239, 7.647], [4.809, 2.651, 10.528], [4.18, 9.185, 9.179], [4.772, 4.135, 16.496], [8.556, 4.02, 8.468], [9.779, 0.637, 7.656], [2.602, 1.06, 10.992], [9.862, 6.624, 12.401], [2.232, 6.563, 5.65], [0.28, 2.161, 10.414], [5.34, 5.251, 9.56], [9.4, 9.209, 11.984], [8.408, 3.159, 9.819], [10.338, 7.96, 11.614], [7.074, 5.351, 5.22], [8.817, 5.601, 8.791], [0.004, 8.4, 16.38], [9.993, 3.36, 5.983], [0.643, 5.31, 10.189], [2.904, 4.187, 10.063], [3.708, 4.437, 5.695], [0.578, 10.193, 9.628], [3.584, 1.677, 6.303], [1.567, 4.845, 12.54], [7.146, 3.866, 5.889], [3.004, 6.46, 11.226], [2.847, 8.677, 9.925], [8.422, 9.974, 9.684], [2.847, 8.05, 11.41], [5.812, 2.971, 5.659], [8.949, 6.131, 17.425], [0.212, 6.321, 24.54], [7.216, 6.321, 24.532], [3.715, 10.202, 23.062], [5.465, 2.367, 24.162], [7.215, 10.204, 23.064], [5.465, 3.837, 22.77], [8.967, 6.366, 22.577], [8.964, 2.366, 24.169], [3.677, 7.139, 19.537], [3.643, 2.036, 18.02], [7.272, -0.185, 20.71], [9.212, 1.531, 20.544], [5.466, 6.365, 22.577], [8.966, 3.838, 22.778], [5.477, 1.019, 20.419], [4.688, 1.207, 16.254], [4.673, 0.095, 18.667], [3.64, 8.907, 18.458], [7.216, 4.952, 23.059], [7.211, 3.514, 24.59], [7.918, 8.731, 17.577], [0.215, 4.954, 23.065], [3.722, 5.579, 17.799], [7.29, 3.832, 17.31], [1.721, 6.606, 17.999], [1.703, 7.401, 16.092], [1.962, 0.554, 20.492], [3.72, 4.926, 21.012], [3.394, 2.1, 20.278], [1.962, 1.118, 22.58], [1.964, 9.09, 22.778], [6.9, 3.795, 19.411], [4.296, 7.499, 17.019], [5.451, 5.25, 18.805], [0.213, 10.204, 23.065], [5.467, 1.114, 22.579], [5.371, 6.351, 20.505], [1.961, 6.369, 22.581], [8.138, 8.264, 14.64], [3.715, 4.953, 23.061], [7.163, 2.289, 20.746], [3.717, 6.319, 24.535], [2.923, 5.694, 15.843], [8.964, 9.089, 22.773], [3.716, 3.512, 24.588], [0.79, 5.28, 20.582], [5.466, 9.087, 22.773], [8.124, 8.84, 19.492], [4.911, 5.483, 14.07], [6.559, 7.785, 19.927], [0.214, 1.072, 24.54], [2.393, 9.168, 16.924], [2.137, 3.784, 20.443], [1.965, 2.366, 24.165], [1.87, 9.102, 19.5], [7.213, 8.763, 24.59], [0.212, 8.764, 24.591], [8.825, 3.014, 19.088], [2.785, 3.93, 18.517], [1.159, 7.104, 19.856], [1.964, 7.617, 24.166], [3.716, 8.761, 24.589], [0.215, 3.514, 24.592], [0.064, -0.06, 20.987], [7.215, 1.072, 24.539], [6.962, 5.086, 20.911], [3.714, 1.07, 24.534], [1.965, 3.839, 22.776], [8.964, 1.118, 22.583], [5.465, 7.615, 24.162], [8.964, 7.616, 24.163], [2.49, 2.543, 16.252], [0.54, 9.967, 17.722], [6.543, 4.305, 15.427], [4.758, 7.33, 14.89], [7.87, 2.613, 15.274], [2.926, 7.884, 14.467], [7.414, 0.354, 14.008], [8.603, 7.306, 16.098], [0.834, 3.307, 14.554], [5.356, 9.208, 14.981], [1.988, 0.969, 18.459], [9.934, 7.952, 19.593], [0.136, 1.076, 16.199], [0.621, 2.371, 20.538], [3.321, 3.859, 14.606], [5.5, 2.892, 14.381], [9.426, 3.595, 12.216], [0.308, 6.206, 14.948], [8.758, 2.117, 17.183], [8.368, 5.16, 14.551], [3.802, -0.268, 21.015], [7.263, 0.907, 17.014], [4.811, 0.752, 12.456], [10.219, 4.926, 13.563], [-0.145, 3.388, 16.937], [9.285, 0.498, 18.726], [6.08, 0.82, 15.081], [5.444, 2.485, 18.931], [6.416, 6.417, 15.866]]}, "run_times": ["melt and quench of 2 cells with the learned potential PET-MAD, 64 runs (173 atoms): 2,969 to 5,810 s each on 4 vCPUs (AMD EPYC, Intel Xeon).", "r²SCAN relaxation in VASP, 127 runs (173 atoms): 1,730 to 6,597 s each on 16 vCPUs (AMD EPYC, Intel Xeon).", "HSE06 single point in VASP, 4 runs (173 atoms): 1,782 to 3,195 s each on 16 vCPUs (AMD EPYC, Intel Xeon).", "r²SCAN relaxation in VASP, with no result as it passed its time limit: 24,004 s on 16 vCPUs (Intel Xeon)."]}